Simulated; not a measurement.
{"formula": "SrLaTiO4", "space_group": "Aem2", "property": "refractive index and optical absorption", "method": {"name": "r²SCAN+U by independent particles, moved to HSE06's gap, without excitons, local fields, phonons or spin–orbit coupling", "program": "dft", "known_error": "We have no test on magnets, and in our tests on 54 other crystals with direct gaps over 1.2 eV, it missed the refractive index measured below the gap by 3% on average."}, "notes": ["HSE06 can hold up moments and open a false gap in a compound that is really a metal, as many with one d electron or a mixed valence are.", "The onsets share the error of HSE06's gap. In our tests on seven magnetic oxides of Ti or V, HSE06's gap was 0.9 to 2.2 eV wider than the measured one.", "Coordinates of k are in the reciprocal axes of the conventional cell.", "The remaining notes are on the crystal's structure and ground state.", "r²SCAN+U can choose the wrong magnetic order, or give one to a crystal that really has none.", "A U can give moments to a compound with one d electron that really has none, as it does the metal SrVO₃, and VO₂, whose ions really pair.", "With a U, an order of the d orbitals can distort a crystal far more than it really does."], "caution": "Some of these results are doubtful; see the notes after them.", "structure": {"cell": {"a": 5.548, "b": 5.655, "c": 12.525}, "sites": [["Sr", "4c", 0.2402, 0.25, 0], ["La", "4c", 0.2665, 0.25, 0.2854], ["Ti", "4c", 0.2514, 0.25, 0.64], ["O", "4a", 0, 0, 0.159], ["O", "4b", 0.5, 0, 0.1357], ["O", "4c", 0.225, 0.25, 0.4701], ["O", "4c", 0.2918, 0.25, 0.8093]], "relaxed_in": "r²SCAN+U (U = 1.4 eV on Ti)", "starting_structure": "a calculated one from the Alexandria database"}, "values": {"refractive_index_at_long_wavelengths": 2.26, "electronic_permittivity": 5.1, "refractive_index_at_589_nm": 2.19, "refractive_index_at_589_nm_by_polarisation": {"along a": 1.83, "along b": 2.76, "along c": 2.25}, "birefringence_at_long_wavelengths": 0.238, "birefringence_at_589_nm": 0.926, "abbe_number": null, "onset_of_direct_absorption_at_1_per_μm_eV": 1.86, "onset_above_band_gap_eV": 0.4, "onset_of_direct_absorption_at_10_per_μm_eV": 1.91, "direct_absorption_at_589_nm_per_μm": 28, "efficiency_of_an_ideal_solar_cell_0.5_μm_thick_by_direct_absorption_percent": 19.7}, "ground_state": {"method": "r²SCAN+U", "program": "dft", "energy_above_hull_meV_per_atom": 18, "magnetic_order": "ferromagnetic", "kind_of_order_is_decided_in_this_method": false}, "notes_on_the_results": {"notes": ["Every transition is moved up by 0.81 eV, which makes the least direct gap 1.54 eV, as in HSE06. The band gap in HSE06 is 1.45 eV, and without phonons nothing is absorbed between the two.", "The transition across r²SCAN+U's least direct gap, at a point near k = (0.32, 0.02, 0), is forbidden or nearly so: its Kane energy 2|p|²/m is under 0.01 eV. No transition at that point up to 3.0 eV higher has a mean Kane energy of 1 eV.", "Direct absorption that is under 1 per μm, but can still matter in a thick piece, begins at the least direct gap of 1.54 eV.", "Some polarisation reaches 1 per μm at 1.85 eV, and at 2.17 eV all of them do, a spread of 0.33 eV. By axis, it is first reached at 1.85 eV along a, 1.87 eV along b and 2.17 eV along c.", "Up to 9 eV, the mean ε₂, smoothed by 0.1 eV, has a peak of 5.4 at 2.0 eV.", "Light of 589 nm lies above the direct gap, so the index there is the real part of a complex one, which we haven't tested and which can change fast with the wavelength. The mean index doesn't rise from 656 nm to 486, where it is 3.36 and 1.88, so it has no Abbe number.", "Sunlight (AM1.5G) offers 30.7 mA/cm² above the band gap of 1.45 eV, of which a film 500 nm thick on a mirror, with no reflection at its front, absorbs 18.8 by direct transitions. With only the radiative loss of a perfect absorber with that gap, a film's efficiency would be 19.7%. That is as uncertain as the absorption near the edge.", "The shift exceeds the gap that it corrects, so the strength of the absorption near the edge is uncertain. Where that absorption is strong, the index is uncertain too, even at long wavelengths. In a magnet one shift for all transitions is crude, and those within an ion's own shell, which colour many such crystals, are missing. r²SCAN+U misplaces the f levels of La, so the transitions from or to them are unreliable.", "The remaining notes are on the crystal's structure and ground state.", "The crystal's relaxation began in space group I4mm with 7 atoms in the primitive cell, and didn't keep that symmetry.", "The lowest calculated mixture of competing phases rests on the fitted energy of Ti, with which that metal's compounds are usually off by 0.1 eV for each of its atoms, and seldom by over 0.3. Alloys and other metal-rich compounds of Ti are left out in r²SCAN+U, and one of them might lower the mixture.", "The magnetic order is undecided, since an order that lay near or below parallel spins in rougher runs has no final run on this structure."]}, "run_times": {"this_property": ["HSE06 single point with band energies (14 atoms, 36 k-points, bands at 8 k-points, spin-polarised): 62 s on 16 vCPUs (AMD EPYC).", "r²SCAN+U single point with independent-particle optics (14 atoms, 200 k-points, 100-point k-mesh for the optics, 145 bands, k·p interpolation between the k-points, spin-polarised): 49 s on 16 vCPUs (AMD EPYC).", "r²SCAN+U single point with independent-particle optics (14 atoms, 200 k-points, 1 k-point for the optics, 63 empty bands, spin-polarised): 45 s on 16 vCPUs (AMD EPYC).", "Together these used 42 vCPU-minutes."]}}